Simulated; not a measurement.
{"formula": "Ta5Si3", "space_group": "I4/mcm", "property": "surface energy and work function", "of": {"face": "(1 1 2)", "terminations": ["Si, with 2 Ta at 0.15 Å beneath it as cut", "Ta, with 4 Si at 0.11 Å beneath it as cut"]}, "method": {"name": "r²SCAN on a slab", "program": "dft", "known_error": "In our r²SCAN tests, work functions were 0.2 eV too low on average and up to 0.7 (37 faces of 16 crystals), and five elements' mean surface energies within 21% of measurement; compounds' are untested."}, "notes": ["The surface stress is rough: in our test on one face of a metal, it went from 0.8 to 1.9 N/m with the mesh and the thickness.", "The cut breaks 27.4 Ta–Si (2.56 to 2.97 Å), 26.0 Ta–Ta (2.85 to 3.45 Å) and 1.4 Si–Si (2.39 Å) bonds per nm², for the two new faces together.", "The slab's two sides differ, so its energy and stress are their means, and any pair of numbers is in the order of the terminations.", "The slab is bare and stoichiometric. A learned potential (PET-OMat) chose its cut and starting positions, from which r²SCAN relaxed it, with its middle held. A reconstruction may have been missed, and no other thickness was tried.", "The values leave out spin–orbit coupling."], "caution": "The crystal's structure or ground state is in some doubt; see the notes after the results.", "values": {"mean_surface_energy_J_per_m2": 2.42, "work_function_eV": [4.44, 4.45], "mean_tensile_surface_stress_averaged_over_directions_N_per_m": 2.8, "outer_atoms_move_out_from_slab_middle_A": [{"Si": 0.25}, {"Ta": -0.3}]}, "structure": {"cell": {"a": 6.526, "c": 11.865}, "sites": [["Ta", "4c", 0, 0, 0], ["Ta", "16l", 0.1651, 0.6651, 0.1499], ["Si", "4a", 0, 0, 0.25], ["Si", "8h", 0.3703, 0.8703, 0]], "relaxed_in": "r²SCAN", "starting_structure": "a measured one from the Crystallography Open Database", "slab": {"atoms": 48, "thickness_A": 10.9, "surface_cell": {"a": 7.52, "b": 9.23, "gamma": 90.0}}}, "ground_state": {"method": "r²SCAN", "program": "dft", "energy_above_hull_meV_per_atom": 0, "magnetic_order": "none"}, "notes_on_the_results": {"notes": ["The remaining notes are on the crystal's structure and ground state.", "Learned potentials relaxed some other structures of this formula and put them higher, and DFT didn't calculate them, so one may still be lower."]}, "run_times": {"this_property": ["The learned potential PET-OMat, screening and relaxations of candidate slabs, 4 runs (at most 112 atoms): from 43 s (1 face) to 2.6 min (13 faces) on 16 vCPUs (AMD EPYC), summing to 5.9 min.", "r²SCAN relaxation in a fixed cell, 5 runs (cell with vacuum): from 93 s (32 atoms, 36 k-points, 5 steps) to 17 min (64 atoms, 20 k-points, 6 steps) on 16 vCPUs (AMD EPYC), summing to 38 min.", "r²SCAN single point, 10 runs: from 23 s (16 atoms, 891 k-points) to 8.4 min (64 atoms, 40 k-points, cell with vacuum) on 16 vCPUs, summing to 23 min.", "Together these used 18 vCPU-hours.", "These runs were for 5 cuts of its faces together."]}}